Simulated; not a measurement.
{"formula": "WMo3Te2S6", "space_group": "P-6m2", "property": "Seebeck coefficient against doping and temperature", "of": {"carriers": "electrons"}, "method": {"name": "Boltzmann equation at a constant relaxation time, on r²SCAN's bands with spin–orbit coupling and without rVV10", "program": "The DFT code and BoltzTraP2 26.3.1", "known_error": "In our tests on six undoped semimetals at 300 K, it had the wrong sign in four, and missed the measured coefficients by 9 to 177 μV/K. In later tests with the DFT code on ScAs and WSi₂, whose bands overlap by over 1 eV, it had the right signs, and missed their small coefficients by up to 7 μV/K. In our tests on 18 doped crystals with gaps under 1 eV in r²SCAN, it missed 76 measured coefficients by 24 μV/K in the median, and nine in ten by under 100."}, "notes": ["BoltzTraP2 interpolated the bands from 105 k-points that symmetry leaves distinct, and misses further points near the edges by about 4 meV.", "Each mass is that of one parabolic band with as many electrons and the same conductivity or Seebeck coefficient. Those are of the electrons alone, and count the undoped crystal's own among them.", "While one sign of carrier conducts, the coefficient depends on how the relaxation time changes with energy, and not on its length. The second set of values has scattering in proportion to the density of states, which in doped crystals missed measurements by more, nearly always falling short, and sometimes had the wrong sign. Among undoped semimetals it had the measured sign in CoSi, NbP, NbAs, TaAs and ScAs, but on r²SCAN's bands not in Fe₂VAl.", "Doping only moves the Fermi level in the static crystal's bands, which is crude at 10²¹ per cm³. Phonon drag and polarons are left out, and whether the crystal can be so doped or so heated isn't calculated."], "caution": "Some of these results are doubtful; see the notes after them.", "values": {"net_doping_per_cm3": [1e+18, 1e+19, 1e+20, 1e+21], "seebeck_coefficient_microvolt_per_K": {"300 K": [20, 19, -1, -25], "600 K": [10, 8, -9, -53], "900 K": [-2, -3, -16, -70]}, "seebeck_coefficient_with_scattering_by_density_of_states_microvolt_per_K": {"300 K": [5, 2, -29, 4], "600 K": [0, -2, -17, -2], "900 K": [-3, -3, -11, -8]}, "seebeck_coefficient_by_axis_microvolt_per_K": {"a": {"300 K": [20, 19, -1, -25], "600 K": [10, 8, -9, -52], "900 K": [-1, -2, -15, -69]}, "c": {"300 K": [-163, -167, -198, -346], "600 K": [-653, -651, -628, -338], "900 K": [-560, -558, -536, -340]}}, "conductivity_over_relaxation_time_1e18_per_ohm_m_s": {"300 K": [11, 11, 11, 31], "600 K": [15, 15, 15, 31], "900 K": [18, 18, 18, 30]}, "conductivity_over_relaxation_time_by_axis_1e18_per_ohm_m_s": {"a": {"300 K": [17, 17, 16, 47], "600 K": [22, 22, 22, 46], "900 K": [27, 27, 27, 44]}, "c": {"300 K": [0.00018, 0.00018, 0.00026, 0.06], "600 K": [0.0034, 0.0036, 0.0053, 0.29], "900 K": [0.042, 0.043, 0.056, 0.6]}}, "undoped_seebeck_coefficient_microvolt_per_K": {"300 K": 20, "600 K": 10, "900 K": -1}, "undoped_seebeck_coefficient_with_scattering_by_density_of_states_microvolt_per_K": {"300 K": 5, "600 K": 0, "900 K": -3}, "undoped_seebeck_coefficient_by_axis_microvolt_per_K": {"a": {"300 K": 20, "600 K": 10, "900 K": -1}, "c": {"300 K": -162, "600 K": -654, "900 K": -560}}, "undoped_conductivity_over_relaxation_time_1e18_per_ohm_m_s": {"300 K": 11, "600 K": 15, "900 K": 18}, "undoped_conductivity_over_relaxation_time_by_axis_1e18_per_ohm_m_s": {"a": {"300 K": 17, "600 K": 22, "900 K": 27}, "c": {"300 K": 0.00018, "600 K": 0.0034, "900 K": 0.042}}, "undoped_carriers_of_each_sign_per_cm3": {"300 K": 1.2e+20, "600 K": 1.8e+20, "900 K": 2.5e+20}, "fermi_level_above_the_conduction_band_bottom_eV": {"300 K": [0.04, 0.05, 0.06, 0.3], "600 K": [0.05, 0.05, 0.07, 0.29], "900 K": [0.05, 0.05, 0.07, 0.26]}, "conductivity_mass_in_electron_masses": {"300 K": [0.66, 0.66, 0.68, 0.9], "600 K": [0.72, 0.72, 0.74, 0.92], "900 K": [0.8, 0.8, 0.81, 1.0]}, "seebeck_mass_in_electron_masses": {"300 K": [1.2, 1.1, 1.1, 0.84], "600 K": [1.0, 1.0, 0.98, 0.94], "900 K": [0.97, 0.97, 0.96, 1.0]}, "highest_power_factor_over_relaxation_time_1e10_W_per_m_K2_s": {"300 K": 2.7, "600 K": 8.8, "900 K": 15}, "doping_at_that_power_factor_per_cm3": {"300 K": 4e+20, "600 K": 1e+21, "900 K": 1e+21}, "seebeck_coefficient_at_that_power_factor_microvolt_per_K": {"300 K": -41, "600 K": -53, "900 K": -70}, "overlap_of_these_bands_eV": 0.06}, "structure": {"cell": {"a": 3.254, "c": 25.834}, "sites": [["W", "1a", 0, 0, 0], ["Mo", "1b", 0, 0, 0.5], ["Mo", "2h", "1/3", "2/3", 0.2387], ["Te", "2h", "1/3", "2/3", 0.4259], ["S", "2g", 0, 0, 0.1795], ["S", "2g", 0, 0, 0.2979], ["S", "2h", "1/3", "2/3", 0.0594]], "relaxed_in": "r²SCAN+rVV10", "starting_structure": "a calculated one from the Alexandria database"}, "ground_state": {"method": "r²SCAN+rVV10", "program": "dft", "energy_above_hull_meV_per_atom": 63, "magnetic_order": "none"}, "notes_on_the_results": {"notes": ["The undoped crystal's own electrons and holes change the coefficient by 10 μV/K or more up to 10²⁰ per cm³ at 300 K, up to 10²⁰ at 600 K and up to 10²¹ at 900 K, and the second set's often at heavier doping and lower temperature too. Those values, of which some even have their sign reversed, hang on the overlap, and on giving electrons and holes the same relaxation time. r²SCAN can close a real gap.", "The bands have an overlap of 0.06 eV, against a gap or overlap of under 0.05 eV without spin–orbit coupling. A narrow gap or an overlap can change much with the method, and these results with it.", "Within 0.3 eV of their bottom, the conduction bands have minima at K (2 valleys, shared by 3 bands of one spin) and at H (2 valleys, in one spin–orbit branch). Valleys with a barrier of under 15 meV between them count as one. Where the coupling parts the spins, a valley that is named for a point may lie beside it.", "If the real crystal has a gap, even HSE06 may leave it too narrow or closed, since the structure was relaxed without one, which can move the bonds that set it.", "The undoped values hang on the overlap, and the coefficient above all on the assumption that electrons and holes have the same relaxation time.", "The values without an axis are for grains of all orientations side by side. It can conduct under 5% as well along c as it does at best, so the coefficient there is of little use, and a few carriers of the other sign can set it.", "The highest power factor is sought among the dopings of 10¹⁷ to 10²¹ per cm³ that give the coefficient the carriers' own sign, and leave the Fermi level within 0.5 eV of the overlap. At 600 and 900 K it is still rising at one of those limits. At 300, 600 and 900 K its coefficient is under 100 μV/K in size, so the carriers' own conduction of heat would leave a poor thermoelectric.", "The remaining notes are on the crystal's structure and ground state.", "The ground state's bands, in r²SCAN+rVV10, touch or overlap only slightly, and that functional can close a real gap."]}, "run_times": {"this_property": ["r²SCAN single point, 3 runs (12 atoms): from 7 s (49 k-points) to 40 s (450 k-points) on 4 vCPUs (Intel Xeon), summing to 76 s.", "r²SCAN single point with band energies, 2 runs (12 atoms, 288 k-points): 11 s (bands at 106 k-points) and 45 s (bands at 304 k-points) on 16 vCPUs.", "r²SCAN single point with band energies, 2 runs (12 atoms, 288 k-points): 32 s (bands at 8 k-points) and 54 s (bands at 49 k-points) on 4 vCPUs (Intel Xeon).", "r²SCAN+SOC single point with band energies, 3 runs (12 atoms, 338 k-points): from 55 s (bands at 38 k-points) to 89 s (bands at 61 k-points) on 16 vCPUs (Intel Xeon), summing to 3.3 min.", "BoltzTraP2, band interpolation and Boltzmann transport (12 atoms, 22 bands, 105 irreducible k-points): 6 s on 4 vCPUs (Intel Xeon).", "BoltzTraP2, band interpolation and search for valleys (12 atoms, 22 bands, 105 irreducible k-points): 5 s on 4 vCPUs (Intel Xeon).", "Together these used 80 vCPU-minutes."]}}